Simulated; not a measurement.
{"film": "amorphous SiOCN with 11% H", "guest": "Ba", "method": "Plane-wave PAW DFT in our DFT code, at Γ, in fixed periodic cells with one added atom of the guest. Many starts were proposed by a learned potential, and r²SCAN found every structure here, with a cutoff of 330 eV, coarse grids and a held total spin. Energies are single points at those structures, with a free spin and the program's search for lower electronic states, in r²SCAN, r²SCAN+rVV10 and PBEsol at 570 eV, and in HSE06 and DD-PBE0 at 510 eV. (The cutoffs are smooth, and the program's warnings quote their upper ends, 10% higher.) Another method may prefer another site, spin or path than r²SCAN's. DD-PBE0 is PBE0 with 1/ε∞ of exact exchange, here 0.36. A full shell with a wide gap was tested for a magnetic state only in r²SCAN. There is no spin–orbit coupling, and no thermal or zero-point term. A cell's highest filled and lowest empty Kohn–Sham levels are given where they lie at the guest, shifted for its images, which can put them outside the gap.", "cells": "The film is modelled by 5 periodic cells, with no surface, which were chosen from 12 for a low energy and a wide gap. Each was built from chosen groups, with no dangling bond, by Wooten, Winer and Weaire's bond switching on our own rough springs, at a chosen 2.25 g/cm³, so its chemistry is assumed, and a deposited film has more defects. The learned potential PET-MAD-S 1.6 then relaxed each, with or without a brief anneal, and kept whichever of 40 or more local disturbances lowered it, and r²SCAN+rVV10 relaxed it to zero stress. This record uses 3 of them.", "check_against_measurements": "We found no measured energy of solution or charge level to check these against. Ten ions' bonds in silica, two silicate glasses and As₂Se₃ were a mean of 3.7% from those in X-ray absorption, and mostly too long, which missed our mark of 3%. The measured ions have compensating charges nearby, which these lack, and six are in a glass of another composition.", "known_errors": "Cells scatter by a median 0.14 eV, and in 10 trials another seed's first search moved the stablest energy by a mean of 0.15 eV (each about 6% of a typical one), and at worst by 0.65 eV. In cells four times as large, 9 energies at charge +1 moved by a mean of 0.02 eV (about 1%), 16 at +2 by 0.10 eV (2%), and 10 at higher charges by 0.25 eV (5%), and at worst by 0.53 eV. About a tenth of charged sites have a potential that is centred away from the guest, and can be further off. VASP's r²SCAN, at the same structures, differed from 21 energies of solution by a mean of 0.04 eV (1.5%). A search twice as hard found a site over 0.1 eV lower for 16 of 81 charges, and ended that much higher for 3. Real films have rarer and deeper sites, and other defects, than a few small cells do, and their density may differ.", "film_alone": {"atoms_in_a_cell": {"Si": 40, "O": 40, "N": 18, "C": 10, "H": 14}, "density_g_per_cm3": 2.35, "r²SCAN_permittivity_at_Γ_as_a_median_of_three_cells": {"static": 4.79, "optical": 2.75}, "gap_at_Γ_eV": {"r²SCAN": 4.75, "r²SCAN+rVV10": 4.66, "PBEsol": 4.15, "HSE06": 5.63, "DD-PBE0": 7.36}}, "definitions": "An energy of solution is that of moving one atom from its own crystal (bcc Ba, relaxed in each semilocal method on a dense mesh), or from the vacuum, to the lowest site found in a cell. Any electrons go to or from the middle of that method's gap. A real contact sets another Fermi level, and each eV higher adds the charge × 1 eV, so a negative energy needn't mean that the metal dissolves. A charge is the whole cell's, and needn't be the guest's oxidation state. Its images are corrected by Kumagai and Oba's scheme. Charges from 0 to +2 were tried. A learned potential relaxed over 100 starts in a cell, in its voids and its bonds, and at each charge r²SCAN relaxed the lowest few and some others. In cell 1 r²SCAN also started from low sites found there for Sr. The guest replaces no atom, so a slow reaction with the film could end lower. A charge has values only if r²SCAN leaves no loose electron, hole or spin in the film in at least half of the cells, though the film's own bonds may take up or give a pair of electrons. A level under 0 or over the gap lies in a band. Two of the film's atoms count as bonded up to 0.33 Å over their covalent radii's sum, unless both are Si, Ge, B or P and they share two or more N, O or C neighbours. A bond is listed as broken or made only if their distance also changes by over 0.5 Å, and a metal's contacts with metals, Si or Ge aren't listed.", "stablest_charge_at_mid-gap": {"r²SCAN": "0", "r²SCAN+rVV10": "0", "PBEsol": "0", "HSE06": "+2", "DD-PBE0": "+2"}, "its_mean_energy_of_solution_eV": {"from_its_crystal": {"r²SCAN": -2.39, "r²SCAN+rVV10": -2.64, "PBEsol": -2.03}, "from_the_free_atom": {"r²SCAN": -4.4, "r²SCAN+rVV10": -4.84, "PBEsol": -4.15, "HSE06": -3.8, "DD-PBE0": -4.15}}, "references'_moments_μB": {"an_atom_of_its_crystal": {"r²SCAN": 0.0, "r²SCAN+rVV10": 0.1, "PBEsol": 0.0}}, "mean_charge_levels_over_the_valence_edge_eV": {"r²SCAN": {"+2/0": 2.14}, "r²SCAN+rVV10": {"+2/0": 2.15}, "PBEsol": {"+2/0": 1.97}, "HSE06": {"+2/0": 2.82}, "DD-PBE0": {"+2/0": 3.81}}, "methods_agree_on": {"the_stablest_charge": false, "the_sign_from_its_crystal": true, "the_sign_from_the_free_atom": true}, "by_charge": {"0": {"mean_from_its_crystal_eV": {"r²SCAN": -2.39, "r²SCAN+rVV10": -2.64, "PBEsol": -2.03}, "mean_from_the_free_atom_eV": {"r²SCAN": -4.4, "r²SCAN+rVV10": -4.84, "PBEsol": -4.15, "HSE06": -3.79, "DD-PBE0": -3.9}, "r²SCAN_lowest_sites": {"cell 1": {"from_its_crystal_eV": -3.25, "film's_bonds_changed": {"broken": {"Si–N": 1, "N–H": 1}, "made": {"Si–H": 1}}, "neighbours_Å": "N 2.63, N 2.78, O 2.83, O 2.84, O 2.86, O 2.97, O 3.04, O 3.31", "guest's_Bader_charge_e": 1.66, "cell's_moment_μB": 0, "highest_filled_level": {"over_the_film's_valence_edge_eV": 0.44, "share_on_the_guest": 0.01}, "atoms_within_3.6_Å_of_the_guest_xyz": "N -0.57 -0.15 -2.57; N 0.00 -2.77 -0.22; O 1.40 -1.69 1.78; O -2.78 -0.58 0.07; O 0.38 2.59 1.15; O -0.34 -0.19 2.95; O 2.01 -0.74 -2.15; Si 1.45 -2.85 0.54; O 2.73 1.55 1.04; Si 0.91 -0.39 -3.32"}, "cell 2": {"from_its_crystal_eV": -1.43, "film's_bonds_changed": {"broken": {"Si–C": 1}, "made": {"Si–Si": 1}}, "neighbours_Å": "O 2.46, O 2.59, O 2.60, O 2.71, O 2.83, O 2.92, O 2.96, O 3.02", "guest's_Bader_charge_e": 1.68, "cell's_moment_μB": 0, "atoms_within_3.6_Å_of_the_guest_xyz": "O 2.35 -0.36 -0.64; O -1.10 2.08 1.07; O 1.57 -1.40 1.52; O 0.31 -2.61 -0.69; O -2.11 -1.04 -1.57; O 2.37 0.99 1.37; O 0.33 -1.00 -2.77; O -2.34 1.46 -1.23; Si 3.06 -0.57 1.10; Si -2.52 2.27 0.17; Si 0.19 -2.56 -2.32"}, "cell 3": {"from_its_crystal_eV": -2.5, "film's_bonds_changed": {"broken": {"Si–C": 1, "N–H": 1}, "made": {"Si–H": 1}}, "neighbours_Å": "N 2.58, C 2.72, O 2.86, O 3.23, O 3.31", "guest's_Bader_charge_e": 1.6, "cell's_moment_μB": 0, "highest_filled_level": {"over_the_film's_valence_edge_eV": 1.83, "share_on_the_guest": 0.09}, "atoms_within_3.6_Å_of_the_guest_xyz": "N -0.97 -1.48 1.88; C -0.87 2.51 -0.54; O 0.46 1.42 2.43; H -0.05 2.77 -1.21; H -1.72 2.23 -1.18; O 3.16 0.65 0.09; O -3.29 0.28 0.33; N -2.15 0.93 2.60"}}}, "+2": {"mean_from_its_crystal_eV": {"r²SCAN": -1.93, "r²SCAN+rVV10": -2.29, "PBEsol": -1.82}, "mean_from_the_free_atom_eV": {"r²SCAN": -3.94, "r²SCAN+rVV10": -4.48, "PBEsol": -3.94, "HSE06": -3.8, "DD-PBE0": -4.15}, "r²SCAN_lowest_sites": {"cell 1": {"from_its_crystal_eV": -1.95, "charge_correction_in_that_eV": 1.48, "film's_bonds_changed": "none", "neighbours_Å": "O 2.59, O 2.81, N 2.92, O 2.92, N 2.93, O 2.95, O 3.08, O 3.23", "guest's_Bader_charge_e": 1.7, "cell's_moment_μB": 0, "atoms_within_3.6_Å_of_the_guest_xyz": "O 0.19 2.30 1.17; O 1.14 -1.99 1.61; N -0.73 -0.95 -2.66; O -0.58 -0.55 2.81; N -0.31 -2.89 -0.38; O 2.51 1.23 0.95; O -2.94 -0.95 0.00; H -1.08 -2.90 0.29; O 1.91 -1.13 -2.35; O -1.60 2.88 -0.42; Si 1.23 -3.15 0.42; Si 1.71 2.41 1.74; Si -0.81 -2.69 -2.04"}, "cell 2": {"from_its_crystal_eV": -2.0, "charge_correction_in_that_eV": 1.5, "film's_bonds_changed": "none", "neighbours_Å": "O 2.58, O 2.68, O 2.71, O 2.72, O 2.75, O 2.81, O 2.82, O 2.82", "guest's_Bader_charge_e": 1.69, "cell's_moment_μB": 0, "atoms_within_3.6_Å_of_the_guest_xyz": "O -0.93 2.05 1.27; O 2.62 -0.53 -0.23; O -2.02 -1.10 -1.42; O 0.39 -2.65 -0.51; O 1.45 -1.45 1.82; O 0.42 -1.06 -2.57; O -2.23 1.38 -1.03; O 2.07 0.99 1.63; Si 2.72 -0.50 1.42; Si -2.35 2.25 0.36; Si 0.26 -2.63 -2.15; Si -2.70 0.23 -2.11"}, "cell 3": {"from_its_crystal_eV": -1.82, "charge_correction_in_that_eV": 1.51, "film's_bonds_changed": "none", "neighbours_Å": "O 2.73, O 2.79, O 2.82, O 2.83, N 2.86, O 2.96, O 3.20, C 3.22", "guest's_Bader_charge_e": 1.69, "cell's_moment_μB": 0, "atoms_within_3.6_Å_of_the_guest_xyz": "O 1.40 2.33 0.14; O 1.23 -2.39 -0.74; O -1.26 2.50 -0.32; O 2.22 -0.37 -1.72; N -2.74 -0.29 -0.77; O -2.15 -1.72 1.08; O -2.49 1.04 1.72; C 0.30 1.25 2.95; H 0.38 2.20 2.42; Si 0.09 3.38 -0.06; H -2.95 0.07 -1.69; Si -2.71 -2.01 -0.49; O 1.33 1.93 -2.63; N 3.08 -0.05 1.77; Si 1.12 -3.36 0.58; O -0.42 -3.43 1.00"}}}}, "charges_with_no_value": {"+1": "In r²SCAN much of the spin lies in the film, away from the guest, in most or all of the cells."}, "doubts": ["Some of these results are doubtful; see the notes after them."], "notes_on_the_results": {"doubts": ["No lower charge than the stablest was tried.", "At charge 0 in cell 2, in r²SCAN, r²SCAN+rVV10 and PBEsol, an electron lies in the film, away from the guest.", "At charge 0, the cells' sites rank quite differently in PBEsol than in r²SCAN, so the mean there is probably too high, and its levels unsure."]}, "run_times": ["the guest's starting places, by geometry alone, 3 runs: 10 to 15 s each on 4 vCPUs (AMD EPYC 9755).", "relaxations with a learned potential, and not DFT, 18 runs (123 atoms): 4 to 32 s each on one shared H100.", "relaxations at each charge, in r²SCAN at the searches' cutoff, in our DFT code, 3 runs (123 atoms): 37 to 87 s each on one H100.", "relaxations at each charge, in r²SCAN at the searches' cutoff, in our DFT code, 4 runs (123 atoms): 34 to 119 s each on 4 vCPUs (AMD EPYC 9755).", "relaxations of the film with the guest taken out, in r²SCAN at the searches' cutoff, in our DFT code, 4 runs (122 atoms): 93 to 277 s each on 4 vCPUs (AMD EPYC 9755).", "single points in r²SCAN, with the search for lower states, in our DFT code, 3 runs (122 atoms): 52 to 466 s each on 8 vCPUs (AMD EPYC 9755).", "single points in r²SCAN, then r²SCAN+rVV10, then PBEsol, with the search for lower states, in our DFT code, 9 runs (122 to 123 atoms): 45 to 128 s each on 8 vCPUs (AMD EPYC, AMD EPYC 9755).", "single points in HSE06, then DD-PBE0, with the search for lower states, in our DFT code, 3 runs (122 atoms): 16 to 19 s each on one H200.", "single points in HSE06, then DD-PBE0, with the search for lower states, in our DFT code, 6 runs (123 atoms): 15 to 32 s each on one H100.", "the free atom in r²SCAN, in our DFT code (1 atoms): 441 s on 8 vCPUs (AMD EPYC).", "the free atom in r²SCAN+rVV10, in our DFT code (1 atoms): 303 s on 8 vCPUs (AMD EPYC).", "the free atom in PBEsol, in our DFT code (1 atoms): 15 s on 8 vCPUs (AMD EPYC).", "the free atom in HSE06, in our DFT code (1 atoms): 33 s on 8 vCPUs (AMD EPYC).", "the free atom in DD-PBE0, in our DFT code (1 atoms): 50 s on 8 vCPUs (AMD EPYC).", "the guest's own crystal, relaxed in r²SCAN, in our DFT code (1 atoms): 53 s on 8 vCPUs (AMD EPYC).", "the guest's own crystal, relaxed in r²SCAN+rVV10, in our DFT code (1 atoms): 241 s on 8 vCPUs (AMD EPYC).", "the guest's own crystal, relaxed in PBEsol, in our DFT code (1 atoms): 17 s on 8 vCPUs (AMD EPYC)."]}